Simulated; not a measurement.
{"formula": "Y6RhZn", "space_group": "I4/mmm", "property": "plasma frequency and Fermi velocity", "method": {"name": "r²SCAN", "program": "The DFT code and BoltzTraP2 26.3.1", "known_error": "In our tests on 28 metals, its plasma frequencies missed the measured ones by 13% in the median and were mostly too high, most of all in the magnets Fe and FeSn, at 1.7 and 2.6 times the measured."}, "notes": ["BoltzTraP2 interpolated the bands from 1016 irreducible k-points. The sums over the Fermi surface are at 300 K, without spin–orbit coupling, averaged over magnetic domains. The plasma frequency is Drude's, unscreened. All electrons are taken to have one mean free path λ, which isn't calculated. Correlations that make electrons heavier are left out.", "These are the figures of the magnetic order that is given, and can change much with that order.", "The remaining notes are on the crystal's structure and ground state.", "r²SCAN can give a metal moments that are too large, or that the real one lacks, and can choose the wrong order."], "caution": "The crystal's structure or ground state is in some doubt; see the notes after the results.", "values": {"plasma_frequency_eV": 1.99, "rms_fermi_velocity_1e5_m_per_s": 2.39, "resistivity_times_mean_free_path_1e-16_ohm_m2": 31.6, "lowest_plasma_frequency_eV": 1.95, "highest_plasma_frequency_eV": 2.07, "resistivity_times_mean_free_path_along_best_axis_1e-16_ohm_m2": 29.8, "resistivity_times_mean_free_path_along_worst_axis_1e-16_ohm_m2": 32.6}, "structure": {"cell": {"a": 4.994, "c": 17.671}, "sites": [["Y", "4e", 0, 0, 0.2524], ["Y", "8g", 0, 0.5, 0.0951], ["Rh", "2a", 0, 0, 0], ["Zn", "2b", 0, 0, 0.5]], "relaxed_in": "r²SCAN", "starting_structure": "a calculated one from the Alexandria database"}, "ground_state": {"method": "r²SCAN", "program": "dft", "energy_above_hull_meV_per_atom": 88, "magnetic_order": "antiferromagnetic"}, "notes_on_the_results": {"notes": ["The plasma frequency is 1.95 eV in the ab plane and 2.07 along c, with a root mean square of 1.99. On their own k-mesh, these sums have 0.73 states per eV and atom at the Fermi level.", "The resistivity times λ is 32.6 × 10⁻¹⁶ Ω m² in the ab plane and 29.8 along c, with a harmonic mean of 31.6.", "The remaining notes are on the crystal's structure and ground state.", "In its magnetic order, a distortion strains the crystal by up to 0.5% and shifts atoms by up to 0.04 Å, which is averaged out in the structure that is given."]}, "run_times": {"this_property": ["r²SCAN single point with band energies, 8 runs (16 atoms, 288 k-points, spin-polarised): from 2.1 min (bands at 363 k-points) to 3.4 min (bands at 58 k-points) on 16 vCPUs, summing to 21 min.", "BoltzTraP2, band interpolation and Boltzmann transport, 4 runs (16 atoms, 20 bands): from 4 s (58 irreducible k-points) to 8 s (1,016 irreducible k-points) on 4 vCPUs (Intel Xeon), summing to 20 s.", "Together these used 5.6 vCPU-hours."]}}